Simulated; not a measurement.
{"formula": "InUCl5", "space_group": "C2/c", "property": "magnetic ground state among collinear orders", "method": {"name": "r²SCAN+U (U = 1 eV on uranium)", "program": "dft", "known_error": "On oxides and halides of Ce and uranium we have tested it on only two measured magnets, which are too few to give its error."}, "notes": ["The moments are spins alone, and a site's is that within a sphere whose radius is about 0.4 of its atom's shortest bond.", "A label such as Cl3 counts that element's sites, in the structure's order.", "The values with spin–orbit coupling rest on a further run, with no atom moved and the spins started along c. All the others leave it out. A small change in an actinide's spin doesn't show that the coupling matters little.", "The moments on uranium are the spins alone, without the orbital moment, which opposes the spin and is usually as large or larger. The real moments on uranium, and their order, may be quite different, or they may vanish.", "In our tests on UO₂, CeO₂ and CeF₃, the gap in r²SCAN+U was about 1 to 3 eV too narrow (against the measured gaps in Chen and Kaltsoyannis, J. Phys. Chem. C 126, 11426, 2022; Lukens et al., Chemical Science, 2023; and Itoh et al., Journal of Luminescence, 2009).", "With spin–orbit coupling a gap in r²SCAN+U is usually too narrow, so it needn't be nearer the real one than the gap without."], "caution": "Some of these results are doubtful; see the notes after them.", "values": {"magnetic_order": "antiferromagnetic", "kind_of_order_is_decided_in_this_method": false, "net_moment_μB_per_formula_unit": 0.0, "site_moments_μB": {"U": [1.87, -1.87], "Cl3": [0.03, -0.03]}, "with_spin_orbit": {"sizes_of_spin_moments_μB": {"U": 1.73}}, "without_it_on_the_same_k_points": {"sizes_of_spin_moments_μB": {"U": 1.87}}, "list_of_orders": [{"order": "the ground state's order (spins opposed in all of the U–U pairs at 5.25 Å and none at 7.21 Å)", "energy_meV_per_magnetic_atom": -0.1}, {"order": "spins opposed in half of the U–U pairs at 5.25 Å and none at 7.21 Å", "energy_meV_per_magnetic_atom": -0.1}, {"order": "spins opposed in all of the U–U pairs at 5.25 Å and all at 7.21 Å", "energy_meV_per_magnetic_atom": 0.0}, {"order": "spins opposed in half of the U–U pairs at 5.25 Å and all at 7.21 Å", "energy_meV_per_magnetic_atom": 0.0}, {"order": "parallel spins", "energy_meV_per_magnetic_atom": 0}]}, "structure": {"cell": {"a": 11.321, "b": 8.924, "c": 10.492, "beta": 108.95}, "sites": [["In", "4e", 0, 0.4801, 0.25], ["U", "4a", 0, 0, 0], ["Cl", "4e", 0, 0.0894, 0.25], ["Cl", "8f", 0.0571, 0.2778, 0.5746], ["Cl", "8f", 0.2335, 0.0652, 0.0669]], "relaxed_in": "r²SCAN+U (U = 1 eV on uranium)", "starting_structure": "a calculated one from the Alexandria database"}, "ground_state": {"method": "r²SCAN+U", "program": "dft", "energy_above_hull_meV_per_atom": 101}, "notes_on_the_results": {"notes": ["By their coarse meshes of k-points, the list's energies can be several meV off.", "The lowest orders that were compared lie within 1 meV per magnetic atom of each other, so in this method the crystal would order only below about 10 K, if at all, unless other pairs of spins couple more strongly.", "The magnetic order is undecided, since the lowest states are too close to rank with confidence. One of them has a net moment of 2.0 μB per formula unit, and the values are for another. Spins are opposed in all of the U–U pairs at 5.25 Å and in none at 7.21 Å. The spins form alternating (001) layers, 5.0 Å apart. The pairs that Cl bridges at over 140° are U–Cl–U at 5.25 Å (146°), all opposed.", "This is the lowest state found from nine collinear starts. The list's distances and energies, per U, are from rougher runs with fewer k-points, on the structure relaxed from parallel spins. With the full k-points, and relaxed only where that promised a gain, this state lies 0.4 meV per U below parallel spins. Relaxing this order promised next to no gain, so its structure is the one to which the parallel start relaxed. The gap depends on the order: in r²SCAN+U and on the same k-points, another state, with a net moment of 2.0 μB per formula unit, has a gap that is 0.15 eV narrower. The list leaves out further states, from 0.0 up.", "The electrons with a U may settle in several states, and this is the lowest that a search found in this cell."]}}